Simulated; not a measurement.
{"series": "Permittivity and gap: perovskite BaTiO₃ with n times 1 Sr for Ba and 1 Hf for Ti, with its cations in a quasi-random order, stress-free", "what_changes": "the share", "about": "These values are gathered from the members' own records, and the series may have further members that aren't given here. A pair of members is compared in the methods that have both. The methods disagree on it if two put it in opposite orders, each by more than any stated margin, and it's otherwise too close to tell if one is within that margin. Signs are counted likewise. A percentage is null where the mean size is within the margin. Agreement between methods doesn't show that they're right.", "quantities": [{"quantity": "1000 over the mean static permittivity", "methods_and_checks": [{"for": ["n = 0"], "about": "DFT in VASP at 0 K, in small ordered cells, from structures that the learned potential PET-MAD proposed. Each functional has its own relaxations. A ferroelectric cell's permittivity is that of one frozen domain. So a dopant or strain that makes it more polar can lower it here, and yet raise it at room temperature, by bringing the Curie point nearer. No such permittivity has a check against measurements. Of the checks against measurements that bear on such cells, r²SCAN+rVV10 passed 2 and missed 2, as the members' records say."}, {"for": ["n = 1 in 8 formula units, Ba₇SrTi₇HfO₂₄", "n = 2 in 8 formula units, Ba₆Sr₂Ti₆Hf₂O₂₄", "n = 4 in 8 formula units, Ba₄Sr₄Ti₄Hf₄O₂₄"], "about": "DFT in VASP at 0 K, in small ordered cells, from structures that the learned potential PET-MAD proposed. Each functional has its own relaxations. A ferroelectric cell's permittivity is that of one frozen domain. So a dopant or strain that makes it more polar can lower it here, and yet raise it at room temperature, by bringing the Curie point nearer. No such permittivity has a check against measurements. Of the checks against measurements that bear on such cells, r²SCAN+rVV10 passed 2 and missed 3, as the members' records say. It missed the check of changes with doping and alloying. A doped cell is one arrangement in one shape of cell, either of which can decide the sign of a change."}, {"for": ["n = 6 in 8 formula units, Ba₂Sr₆Ti₂Hf₆O₂₄"], "about": "DFT in VASP at 0 K, in small ordered cells, from structures that the learned potential PET-MAD proposed. Each functional has its own relaxations. A ferroelectric cell's permittivity is that of one frozen domain. So a dopant or strain that makes it more polar can lower it here, and yet raise it at room temperature, by bringing the Curie point nearer. No such permittivity has a check against measurements. Of the checks against measurements that bear on such cells, r²SCAN+rVV10 passed 2 and missed 1, as the members' records say. It missed the check of changes with doping and alloying. A doped cell is one arrangement in one shape of cell, either of which can decide the sign of a change."}], "members": [{"member": "n = 0", "note": "Its own record lists a doubt.", "r²SCAN+rVV10": 20.5, "PBEsol": 17.9, "LDA": 11.2}, {"member": "n = 1 in 8 formula units, Ba₇SrTi₇HfO₂₄", "note": "By formal charges, its ions' shifts give a polarisation in µC/cm² of 20.4 in r²SCAN+rVV10, 20.9 in PBEsol and 17.5 in the LDA. Its own record lists a doubt.", "r²SCAN+rVV10": 22.9, "PBEsol": 20.7, "LDA": 16.0}, {"member": "n = 2 in 8 formula units, Ba₆Sr₂Ti₆Hf₂O₂₄", "note": "As the cell repeats, its added Sr and Hf atoms form endless rows of sites under 4 Å apart. By formal charges, its ions' shifts give a polarisation in µC/cm² of 20.2 in r²SCAN+rVV10, 21.7 in PBEsol and 19.2 in the LDA. Its own record lists a doubt.", "r²SCAN+rVV10": 22.9, "PBEsol": 20.5, "LDA": 16.5}, {"member": "n = 4 in 8 formula units, Ba₄Sr₄Ti₄Hf₄O₂₄", "note": "As the cell repeats, its added Sr and Hf atoms form an endless network of sites under 4 Å apart. By formal charges, its ions' shifts give a polarisation in µC/cm² of 8.6 in r²SCAN+rVV10, 8.8 in PBEsol and 7.5 in the LDA. Its own record lists a doubt.", "r²SCAN+rVV10": 19.1, "PBEsol": 16.1, "LDA": 17.6}, {"member": "n = 6 in 8 formula units, Ba₂Sr₆Ti₂Hf₆O₂₄", "note": "As the cell repeats, its remaining Ba and Ti atoms form endless rows of sites under 4 Å apart. By formal charges, its ions' shifts give a polarisation in µC/cm² of 8.3 in r²SCAN+rVV10, 10 in PBEsol and 9.6 in the LDA. Its own record lists a doubt."}]}, {"quantity": "the permittivity between fields of ±1 MV/cm along the most polarisable axis", "methods_and_checks": [{"for": ["n = 0"], "about": "DFT in VASP at 0 K, in small ordered cells, from structures that the learned potential PET-MAD proposed. Each functional has its own relaxations. Of the checks against measurements that bear on such cells, r²SCAN+rVV10 passed none and missed 1, as the members' records say."}, {"for": ["n = 1 in 8 formula units, Ba₇SrTi₇HfO₂₄", "n = 2 in 8 formula units, Ba₆Sr₂Ti₆Hf₂O₂₄", "n = 4 in 8 formula units, Ba₄Sr₄Ti₄Hf₄O₂₄"], "about": "DFT in VASP at 0 K, in small ordered cells, from structures that the learned potential PET-MAD proposed. Each functional has its own relaxations. Of the checks against measurements that bear on such cells, r²SCAN+rVV10 passed none and missed 1, as the members' records say. A doped cell is one arrangement in one shape of cell, either of which can decide the sign of a change."}, {"for": ["n = 6 in 8 formula units, Ba₂Sr₆Ti₂Hf₆O₂₄"], "about": "DFT in VASP at 0 K, in small ordered cells, from structures that the learned potential PET-MAD proposed. Each functional has its own relaxations. For such cells it has no check against measurements. A doped cell is one arrangement in one shape of cell, either of which can decide the sign of a change."}], "members": [{"member": "n = 0", "note": "The field switches it in the LDA. Its own record lists a doubt.", "r²SCAN+rVV10": 53.4, "PBEsol": 66.4, "LDA": 259.0}, {"member": "n = 1 in 8 formula units, Ba₇SrTi₇HfO₂₄", "note": "The field switches it in the LDA. Its own record lists a doubt.", "r²SCAN+rVV10": 45.9, "PBEsol": 51.6, "LDA": 234.0}, {"member": "n = 2 in 8 formula units, Ba₆Sr₂Ti₆Hf₂O₂₄", "note": "As the cell repeats, its added Sr and Hf atoms form endless rows of sites under 4 Å apart. The field switches it in the LDA. Its own record lists a doubt.", "r²SCAN+rVV10": 55.1, "PBEsol": 65.5, "LDA": 172.0}, {"member": "n = 4 in 8 formula units, Ba₄Sr₄Ti₄Hf₄O₂₄", "note": "As the cell repeats, its added Sr and Hf atoms form an endless network of sites under 4 Å apart. Its own record lists a doubt.", "r²SCAN+rVV10": 55.3, "PBEsol": 66.2, "LDA": 60.7}, {"member": "n = 6 in 8 formula units, Ba₂Sr₆Ti₂Hf₆O₂₄", "note": "As the cell repeats, its remaining Ba and Ti atoms form endless rows of sites under 4 Å apart. Its own record lists a doubt."}]}, {"quantity": "the gap, in eV", "methods_and_checks": [{"for": ["n = 0"], "about": "DFT in VASP at 0 K, in small ordered cells, from structures that the learned potential PET-MAD proposed. Each functional has its own relaxations, but for the hybrids and any G₀W₀, which are on the r²SCAN+rVV10 structures. Of the checks against measurements that bear on such cells, HSE06 passed 1 and missed none, as the members' records say."}, {"for": ["n = 1 in 8 formula units, Ba₇SrTi₇HfO₂₄", "n = 2 in 8 formula units, Ba₆Sr₂Ti₆Hf₂O₂₄", "n = 4 in 8 formula units, Ba₄Sr₄Ti₄Hf₄O₂₄", "n = 6 in 8 formula units, Ba₂Sr₆Ti₂Hf₆O₂₄"], "about": "DFT in VASP at 0 K, in small ordered cells, from structures that the learned potential PET-MAD proposed. Each functional has its own relaxations, but for the hybrids and any G₀W₀, which are on the r²SCAN+rVV10 structures. Of the checks against measurements that bear on such cells, HSE06 passed 1 and missed none, as the members' records say. A doped cell is one arrangement in one shape of cell, either of which can decide the sign of a change."}], "members": [{"member": "n = 0", "note": "Its own record lists a doubt.", "r²SCAN+rVV10": 2.75, "PBEsol": 2.32, "LDA": 2.13, "HSE06": 3.87, "dielectric-dependent hybrid": 3.88, "G₀W₀": 4.3}, {"member": "n = 1 in 8 formula units, Ba₇SrTi₇HfO₂₄", "note": "Its own record lists a doubt.", "r²SCAN+rVV10": 2.83, "PBEsol": 2.42, "LDA": 2.26, "HSE06": 3.96, "dielectric-dependent hybrid": 4.02}, {"member": "n = 2 in 8 formula units, Ba₆Sr₂Ti₆Hf₂O₂₄", "note": "As the cell repeats, its added Sr and Hf atoms form endless rows of sites under 4 Å apart. Its own record lists a doubt.", "r²SCAN+rVV10": 2.84, "PBEsol": 2.42, "LDA": 2.33, "HSE06": 3.97, "dielectric-dependent hybrid": 4.1}, {"member": "n = 4 in 8 formula units, Ba₄Sr₄Ti₄Hf₄O₂₄", "note": "As the cell repeats, its added Sr and Hf atoms form an endless network of sites under 4 Å apart. Its own record lists a doubt.", "r²SCAN+rVV10": 3.04, "PBEsol": 2.67, "LDA": 2.6, "HSE06": 4.19, "dielectric-dependent hybrid": 4.41}, {"member": "n = 6 in 8 formula units, Ba₂Sr₆Ti₂Hf₆O₂₄", "note": "As the cell repeats, its remaining Ba and Ti atoms form endless rows of sites under 4 Å apart. Its own record lists a doubt.", "r²SCAN+rVV10": 3.37, "PBEsol": 2.99, "LDA": 2.96, "HSE06": 4.53, "dielectric-dependent hybrid": 4.89}], "agreement": {"margin": 0.02, "all methods": {"on_each_member's_sign": {"agree": 5, "disagree": 0}, "on_each_pair's_order": {"agree": 9, "disagree": 0, "too_close_to_tell": 1}}, "PBEsol against r²SCAN+rVV10": {"on_each_member's_sign": {"agree": 5, "disagree": 0}, "on_each_pair's_order": {"agree": 9, "disagree": 0, "too_close_to_tell": 1}, "mean_difference": -0.402, "mean_absolute_difference_as_percent_of_the_mean_size": 13.6, "mean_absolute_difference_in_changes_between_members_as_percent_of_their_mean_size": 11.0}, "LDA against r²SCAN+rVV10": {"on_each_member's_sign": {"agree": 5, "disagree": 0}, "on_each_pair's_order": {"agree": 9, "disagree": 0, "too_close_to_tell": 1}, "mean_difference": -0.51, "mean_absolute_difference_as_percent_of_the_mean_size": 17.2, "mean_absolute_difference_in_changes_between_members_as_percent_of_their_mean_size": 37.9}, "HSE06 against r²SCAN+rVV10": {"on_each_member's_sign": {"agree": 5, "disagree": 0}, "on_each_pair's_order": {"agree": 9, "disagree": 0, "too_close_to_tell": 1}, "mean_difference": 1.14, "mean_absolute_difference_as_percent_of_the_mean_size": 38.4, "mean_absolute_difference_in_changes_between_members_as_percent_of_their_mean_size": 6.9}, "dielectric-dependent hybrid against r²SCAN+rVV10": {"on_each_member's_sign": {"agree": 5, "disagree": 0}, "on_each_pair's_order": {"agree": 9, "disagree": 0, "too_close_to_tell": 1}, "mean_difference": 1.29, "mean_absolute_difference_as_percent_of_the_mean_size": 43.6, "mean_absolute_difference_in_changes_between_members_as_percent_of_their_mean_size": 66.2}}}]}